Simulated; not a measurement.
{"formula": "BaZrF6", "space_group": "Cmme", "property": "band gap", "method": {"name": "HSE06, without phonons or spin–orbit coupling, but for the values that name the coupling", "program": "dft"}, "notes": ["Coordinates of k are in the reciprocal axes of the conventional cell.", "The remaining notes are on the crystal's structure and ground state.", "A real form can lie above another if it is made at high pressure or temperature. DFT can also misrank two forms, as r²SCAN puts rutile above anatase, and hcp Co above bcc."], "structure": {"cell": {"a": 7.626, "b": 11.514, "c": 5.464}, "sites": [["Ba", "4g", 0, 0.25, 0.4377], ["Zr", "4a", 0.25, 0, 0], ["F", "8m", 0, 0.0658, 0.1586], ["F", "16o", 0.1924, 0.1265, 0.7518]], "relaxed_in": "r²SCAN", "starting_structure": "a measured one from the Crystallography Open Database"}, "values": {"band_gap_eV": 8.72, "gap_type": "indirect", "valence_top_at": "Γ", "conduction_bottom_at": "zone-boundary point k = (0, 1, 0)", "least_direct_gap_eV": 8.77, "least_direct_gap_at": "zone-boundary point k = (0, 1, 0)", "band_gap_with_spin_orbit_eV": 8.7}, "ground_state": {"method": "r²SCAN", "program": "dft", "energy_above_hull_meV_per_atom": 9, "band_gap_eV": 7.19, "magnetic_order": "none"}, "notes_on_the_results": {"notes": ["The gap with spin–orbit coupling is HSE06's, less the 0.02 eV that the coupling takes from the gap in r²SCAN on this structure.", "The remaining notes are on the crystal's structure and ground state.", "The crystal lies 9 meV per atom above another structure of this formula, a measured one (COD 2106543) in space group P2_1/c."], "on_the_method": {"known_error": "In our tests on 19 halides to which it gave over 6 eV, HSE06 was 2 eV narrower than the measured gap on average."}}, "run_times": {"this_property": ["HSE06 single point with band energies (16 atoms, 36 k-points, bands at 3 k-points): 11 s on 16 vCPUs (AMD EPYC).", "r²SCAN+SOC single point with band energies (16 atoms, 48 k-points, with a search for the band edges over many further k-points): 9 s on 16 vCPUs (AMD EPYC).", "Together these used 5.3 vCPU-minutes.", "Of these, the runs added for a study of the band edges with spin–orbit coupling (methods run: r²SCAN+SOC) used 2.4 vCPU-minutes.", "A calculation may also rest on runs that weren't added for it."]}}